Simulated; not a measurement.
{"reaction": "HfCl3(Me-amd) → HfCl2(Me-amd) + Cl", "what": "Loss of Cl from trichloro(N,N'-dimethylacetamidinato)hafnium as a radical, in the gas", "ligands": {"Me-amd": "N,N'-dimethylacetamidinato"}, "about": "Each species is calculated as one uncharged molecule in vacuum, in its lowest form found, whatever its form in a real solid, liquid or vapour. Molecules are chosen to fill series, and some have never been made.", "series": ["Loss of Cl from MCl3(Me-amd) as a radical, in the gas", "Loss of Cl from HfCl3Z as a radical, in the gas"], "method": {"program": "The DFT code, in Gaussian basis sets, with all electrons and scalar relativity (X2C).", "structures": "Shapes, conformers and spins were searched with the learned potential OrbMol-v2. The lowest few of each spin were then relaxed in PBE0-D3(BJ), which also gave the harmonic vibrations. That used x2c-TZVPPall on C and H, and the energies' basis on other atoms.", "energies": "Single points on those structures, each with a search for lower electronic states, in x2c-TZVPPall (quadruple zeta from K on) with added diffuse functions, and with no counterpoise correction. Open shells are unrestricted, and so is a singlet where that lowers it. Each species has the spin that is lowest in ωB97M-V, which is the main method. ωB97M(2) is a double hybrid. Its second-order term can fail badly for a partly filled d shell, above all in the first row.", "CCSD(T)": "On restricted Hartree–Fock orbitals, in x2c-TZVPPall, plus MP2's change on going to x2c-QZVPPall with added diffuse functions. Hf to Hg instead have cc-pwCVTZ-PP and cc-pwCVQZ-PP, with core potentials. The valence is correlated, with any shells just under it, and the rest is frozen. It isn't extrapolated to a complete basis.", "thermal_terms": "An ideal gas at 1 bar, of rigid rotors with PBE0-D3(BJ)'s unscaled harmonic vibrations. The entropy of modes under about 100 cm⁻¹ is damped by Grimme's formula. Only one conformer counts, so entropies and free energies of floppy molecules are rough. All the methods share these terms, and the spin–orbit shift.", "charges_and_bond_orders": "Intrinsic charges and spin populations come from the DFT code's own form of intrinsic atomic orbitals, and bond orders are Wiberg–Mayer indices in similar orbitals.", "spin_orbit_coupling": "Its shift is that of self-consistent two-component PBE0, in a triple-zeta basis with spin–orbit core potentials on heavy atoms. A light degenerate radical has its first-order lowering instead, and a free F, Cl or Br atom has its hydride's shift plus that lowering (an atom's from the DFT code's built-in PBE atom)."}, "check_against_measurements": "This reaction counts as unchecked, as the check had too few cases like it. On 30 measured transition metals' bond enthalpies (nearly all to F, Cl or methyl, and none of them to Zr or Hf), ωB97M-V is off by a mean of 18 kJ/mol (4.8%), and passes the marks that were set beforehand.", "check_of_the_search": "Of 139 random reactions that were searched again, with 2.5 times the effort and other random starts, 0 of 263 species and 2 of 32 saddles came out over 4 kJ/mol lower. The largest fall in a barrier was 41 kJ/mol (13%). The reaction enthalpies moved by a mean of 0.1 kJ/mol (0.04%). That leaves out 1 whose repeat hadn't ended.", "products_less_reactants": {"enthalpy_at_298_K_kJ_per_mol": {"ωB97M-V": 506.4, "PBE0-D3(BJ)": 496.0, "r²SCAN-D4": 499.0, "ωB97M(2)": 503.1, "CCSD(T)": 501.2}, "agreement": "The 5 values agree on its sign. They span 10 kJ/mol, or 2% of ωB97M-V's.", "its_parts_kJ_per_mol": {"ωB97M-V electronic energy": 513.1, "spin–orbit shift": -3.8, "PBE0-D3(BJ) zero-point energy": -3.7, "heating to 298 K": 0.8}, "PBE0-D3(BJ)_entropy_at_298_K_J_per_mol_K": 117, "ωB97M-V_Gibbs_energy_at_1_bar_kJ_per_mol": {"298 K": 472, "500 K": 447, "700 K": 422}, "D3(BJ)_dispersion's_part_of_PBE0's_value_kJ_per_mol": 10.2}, "the_broken_bond_in_PBE0-D3(BJ)": {"ligand": "Cl", "distances_Å": {"Hf–Cl": 2.366}, "bond_order": 0.92, "relaxed_force_constant_N_per_m": 204, "ligand's_intrinsic_charge_e": -0.4, "ligand's_Bader_charge_e": -0.67, "electronic_energy_to_part_the_unrelaxed_fragments_kJ_per_mol": 545, "their_relaxation_afterwards_kJ_per_mol": {"the rest": -43, "the ligand": 0}}, "ceilings_on_the_rate": {"method": "A rough ceiling, as no path was searched: the equilibrium constant, times the rate at which the two products would rejoin if every collision of hard spheres 5 Å across did so, and at most kT/h. A barrier to rejoining, a change of spin or the need to line up makes the real rate lower, perhaps by powers of ten. It's the forward rate alone, in the high-pressure limit, so a small molecule at a reactor's pressure can be far slower, and a surface far faster. The rates aren't checked against measurements, and an error of 10 kJ/mol changes one 8-fold at 300 °C. The methods share their entropies, whose error can be tenfold too, and isn't in the spread.", "200 °C": {"log10_of_the_rate_per_s": {"ωB97M-V": -39.9, "PBE0-D3(BJ)": -38.7, "r²SCAN-D4": -39.1, "ωB97M(2)": -39.5, "CCSD(T)": -39.3}, "spread_across_methods_in_powers_of_ten": 1.1, "in_ωB97M-V": {"set_by": "the products' parting", "ΔH_kJ_per_mol": 506, "log10_of_the_prefactor_of_exp(−ΔH/RT)_per_s": 16.0}}, "300 °C": {"log10_of_the_rate_per_s": {"ωB97M-V": -30.1, "PBE0-D3(BJ)": -29.2, "r²SCAN-D4": -29.4, "ωB97M(2)": -29.8, "CCSD(T)": -29.6}, "spread_across_methods_in_powers_of_ten": 0.9, "in_ωB97M-V": {"set_by": "the products' parting", "ΔH_kJ_per_mol": 506, "log10_of_the_prefactor_of_exp(−ΔH/RT)_per_s": 16.0}}, "400 °C": {"log10_of_the_rate_per_s": {"ωB97M-V": -23.3, "PBE0-D3(BJ)": -22.5, "r²SCAN-D4": -22.7, "ωB97M(2)": -23.0, "CCSD(T)": -22.9}, "spread_across_methods_in_powers_of_ten": 0.8, "in_ωB97M-V": {"set_by": "the products' parting", "ΔH_kJ_per_mol": 506, "log10_of_the_prefactor_of_exp(−ΔH/RT)_per_s": 16.0}}}, "species": [{"species": "HfCl3(Me-amd)", "name": "trichloro(N,N'-dimethylacetamidinato)hafnium", "formula": "C4H9Cl3HfN2", "spin": "singlet", "starts_relaxed": {"by the learned potential": 24, "by DFT, until clearly higher": 2}, "in_PBE0-D3(BJ)": {"bonds_to_the_centre": [{"ligand": "Cl", "count": 2, "distances_Å": {"Hf–Cl": 2.34}, "bond_order": 0.99, "relaxed_force_constant_N_per_m": 201, "ligand's_intrinsic_charge_e": -0.37}, {"ligand": "Cl", "count": 1, "distances_Å": {"Hf–Cl": 2.366}, "bond_order": 0.92, "relaxed_force_constant_N_per_m": 204, "ligand's_intrinsic_charge_e": -0.4}, {"ligand": "Me-amd", "count": 1, "binds": "by 2 of its 2 possible donor atoms", "distances_Å": {"Hf–N": [2.149, 2.191]}, "sum_of_those_bonds'_orders": 1.15, "ligand's_intrinsic_charge_e": -0.19}], "angles_degrees": {"Cl–Hf–Cl": [102, 103, 114], "Cl–Hf–N": [88, 93, 97, 118, 124, 148], "N–Hf–N": [61]}, "centre's_charge_e": {"intrinsic": 1.32, "Bader": 2.51}, "dipole_moment_D": 7.03, "highest_filled_level_eV": -6.98, "orbital_gap_eV": 5.48, "zero_point_energy_kJ_per_mol": 353.8, "entropy_at_298_K_J_per_mol_K": 538, "strongest_harmonic_infrared_bands_[cm⁻¹,km/mol]": [[1288, 124], [1437, 108], [1549, 185], [1604, 280], [3020, 137]], "atoms_Å": "Hf 0.000 0.000 0.000; Cl -0.106 1.505 1.789; Cl -0.067 -2.239 0.647; Cl -2.110 0.327 -1.020; C 3.379 0.072 0.638; N 2.180 0.150 -0.152; C 2.150 0.433 -1.438; C 3.337 0.697 -2.296; N 0.899 0.460 -1.897; C 0.570 0.745 -3.267; H 4.027 -0.751 0.321; H 3.102 -0.109 1.675; H 3.955 1.001 0.609; H 3.266 1.698 -2.725; H 4.267 0.612 -1.740; H 3.352 -0.008 -3.129; H 0.929 1.731 -3.580; H 0.985 -0.002 -3.952; H -0.512 0.732 -3.373"}}, {"species": "HfCl2(Me-amd)", "name": "dichloro(N,N'-dimethylacetamidinato)hafnium", "formula": "C4H9Cl2HfN2", "spin": "doublet", "⟨S²⟩_in_ωB97M-V": 0.752, "starts_relaxed": {"by the learned potential": 24, "by DFT, until clearly higher": 1}, "in_PBE0-D3(BJ)": {"bonds_to_the_centre": [{"ligand": "Cl", "count": 2, "distances_Å": {"Hf–Cl": 2.341}, "bond_order": 0.97, "relaxed_force_constant_N_per_m": 220, "ligand's_intrinsic_charge_e": -0.4}, {"ligand": "Me-amd", "count": 1, "binds": "by 2 of its 2 possible donor atoms", "distances_Å": {"Hf–N": [2.138, 2.139]}, "sum_of_those_bonds'_orders": 1.32, "ligand's_intrinsic_charge_e": -0.22}], "angles_degrees": {"Cl–Hf–Cl": [120], "Cl–Hf–N": [111, 120], "N–Hf–N": [62]}, "centre's_charge_e": {"intrinsic": 1.01, "Bader": 2.02}, "centre's_intrinsic_spin_population": 0.94, "dipole_moment_D": 5.78, "highest_filled_level_eV": -4.21, "orbital_gap_eV": 2.96, "zero_point_energy_kJ_per_mol": 350.1, "entropy_at_298_K_J_per_mol_K": 490, "strongest_harmonic_infrared_bands_[cm⁻¹,km/mol]": [[367, 125], [1268, 77], [1430, 78], [1557, 201], [3017, 144]], "atoms_Å": "Hf 0.000 0.000 0.000; Cl -0.667 2.204 -0.416; Cl 0.659 -1.377 -1.780; C -2.447 -1.110 2.016; N -1.082 -0.837 1.645; C -0.183 -0.335 2.491; C -0.464 0.108 3.887; N 0.993 -0.158 1.886; C 2.129 0.402 2.570; H -2.979 -0.223 2.374; H -2.504 -1.883 2.788; H -2.975 -1.478 1.138; H 0.264 -0.333 4.571; H -0.361 1.193 3.962; H -1.464 -0.172 4.207; H 2.468 -0.252 3.380; H 1.927 1.392 2.993; H 2.948 0.505 1.860"}}, {"species": "Cl", "name": "chlorine atom", "formula": "Cl", "smiles": "[Cl]", "spin": "doublet", "⟨S²⟩_in_ωB97M-V": 0.752}], "run_times": ["search over shapes, conformers and spins, with the learned potential OrbMol-v2, 2 runs (18 to 19 atoms): 94 to 122 s each on 4 vCPUs (AMD EPYC).", "PBE0-D3(BJ) relaxations and vibrations, in the DFT code, 2 runs (18 to 19 atoms): 789 to 896 s each on 8 vCPUs (AMD EPYC).", "single points in four functionals, with PBE0's charges and bond orders, in the DFT code, 2 runs (18 to 19 atoms): 262 to 531 s each on 8 vCPUs (AMD EPYC).", "PBE0-D3(BJ) relaxations and vibrations, in the DFT code (1 atoms): 5 s on 4 vCPUs (Intel Xeon).", "single points in four functionals, with PBE0's charges and bond orders, in the DFT code (1 atoms): 7 s on 4 vCPUs (Intel Xeon).", "PBE0 single points without and with spin–orbit coupling, in the DFT code, 2 runs (18 to 19 atoms): 22 to 212 s each on 8 vCPUs (AMD EPYC).", "CCSD(T) in a triple-zeta basis, and MP2 in a quadruple-zeta one, in the DFT code, 2 runs (18 to 19 atoms): 30 to 69 s each on one H200.", "PBE0 single points without and with spin–orbit coupling, in the DFT code (2 atoms): 3 s on 4 vCPUs (AMD EPYC).", "CCSD(T) in a triple-zeta basis, and MP2 in a quadruple-zeta one, in the DFT code (1 atoms): 4 s on 4 vCPUs (AMD EPYC).", "PBE0-D3(BJ) single points of the two unrelaxed fragments, in the DFT code (18 atoms): 43 s on 8 vCPUs (AMD EPYC)."]}